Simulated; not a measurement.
{"formula": "Er(ClO4)3", "space_group": "P6_3/m", "property": "effective masses", "method": {"name": "r²SCAN without spin–orbit coupling or phonons, as the bare bands' conductivity masses, averaged over each edge's carriers at 300 K", "program": "Our DFT code and BoltzTraP2 26.3.1"}, "notes": ["A carrier's mass is the harmonic mean over directions.", "The distance to the next band is the least at one k-point, among the states within 0.1 eV of the edge.", "Real 4f levels, which are left out, can lie within the gap, and then take the place of a band edge.", "The remaining notes are on the crystal's structure and ground state.", "Er is calculated as trivalent, with its 4f electrons held in the core, so their moment and levels are left out. Its PAW file is pslibrary's, regenerated with an added f projector that was set by agreement with VASP.", "The gap in r²SCAN is usually too narrow, but the 4f levels that are left out, above all Pr's and Tb's, can really lie inside a wide gap, and make the real one narrower still."], "caution": "Some of these results are doubtful; see the notes after them.", "values": {"electron_mass_mₑ": 1.2, "electron_masses_by_direction_mₑ": {"in the ab plane": 2.1, "along c": 0.67}, "electron_density_of_states_mass_mₑ": 2.1, "effective_density_of_conduction_states_at_300_K_per_cm3": 7.7e+19, "conduction_bottom_at": "Γ", "distance_to_the_next_conduction_band_eV": 0.0, "hole_mass_mₑ": 8.1, "hole_masses_by_direction_mₑ": {"in the ab plane": 31, "along c": 3.3}, "hole_density_of_states_mass_mₑ": 9.5, "effective_density_of_valence_states_at_300_K_per_cm3": 7.4e+20, "valence_top_at": "K", "distance_to_the_next_valence_band_eV": 0.0}, "structure": {"cell": {"a": 9.224, "c": 5.555}, "sites": [["Er", "2c", "1/3", "2/3", 0.25], ["Cl", "6h", 0.3895, 0.0952, 0.25], ["O", "6h", 0.0261, 0.4717, 0.25], ["O", "6h", 0.2144, 0.0214, 0.25], ["O", "12i", 0.203, 0.7429, 0.5393]], "relaxed_in": "r²SCAN", "starting_structure": "a measured one from the Crystallography Open Database"}, "ground_state": {"method": "r²SCAN", "program": "our DFT code", "energy_above_hull_meV_per_atom": 110, "magnetic_order_without_4f_moments": "none"}, "notes_on_the_results": {"notes": ["Two bands meet at the conduction bottom."], "on_the_method": {"known_error": "We have no test on bands as narrow as its holes', whose masses depend strongly on the functional, and whose real carriers often hop as small polarons."}}, "run_times": {"this_property": ["Our DFT code, r²SCAN single point with band energies, 5 runs (32 atoms, 36 k-points): from 15 s (bands at 25 k-points) to 36 s (bands at 320 k-points) on 16 vCPUs (AMD EPYC), summing to 2.0 min.", "BoltzTraP2, band interpolation and Boltzmann transport (32 atoms, 16 bands, 182 irreducible k-points): 8 s on 4 vCPUs (AMD EPYC).", "Together these used 33 vCPU-minutes."]}}